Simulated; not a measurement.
{"formula": "MnWO3Cl2", "space_group": "Cmcm", "property": "effective masses", "method": {"name": "r²SCAN+U without spin–orbit coupling or phonons, as the bare bands' conductivity masses, averaged over each edge's carriers at 300 K", "program": "The DFT code and BoltzTraP2 26.3.1", "known_error": "We have no test on magnets, whose masses depend strongly on the functional and the U."}, "notes": ["A carrier's mass is the harmonic mean over directions.", "The distance to the next band is the least at one k-point, among the states within 0.1 eV of the edge.", "Spin–orbit coupling on its heavy atoms can change the masses markedly.", "The moments are held in their order, which a real crystal may have lost at 300 K. Another order, even of nearly the same energy, can halve or double a heavy mass.", "Values are capped at 50 mₑ. A heavier mass is only rough, and the interpolation's noise can make it far too light.", "These masses can depend strongly on the U, and with the same U two codes differed by a quarter in one of our tests. Real carriers in such a crystal may hop as small polarons, which are left out.", "Coordinates of k are in the reciprocal axes of the conventional cell.", "The remaining notes are on the crystal's structure and ground state.", "In our tests on oxides of divalent Mn or Ni, the gap in r²SCAN with a U was mostly too narrow, by up to 1.8 eV.", "r²SCAN+U can choose the wrong magnetic order, or give one to a crystal that really has none."], "structure": {"cell": {"a": 3.686, "b": 11.728, "c": 11.709}, "sites": [["Mn", "4a", 0, 0, 0], ["W", "4c", 0, 0.2111, 0.25], ["O", "4c", 0, 0.7507, 0.25], ["O", "8f", 0, 0.1185, 0.1345], ["Cl", "8f", 0, 0.388, 0.0988]], "relaxed_in": "r²SCAN+U (U = 1.7 eV on Mn and 3 eV on W)", "starting_structure": "a calculated one from the Open Quantum Materials Database"}, "values": {"electron_mass_mₑ": 1.6, "electron_masses_by_direction_mₑ": {"along a": 0.7, "along b": 3.6, "along c": 4.9}, "electron_density_of_states_mass_mₑ": 2.0, "effective_density_of_conduction_states_at_300_K_per_cm3": 7.2e+19, "conduction_bottom_at": "zone-boundary point k = (0, 1, 0.5)", "distance_to_the_next_conduction_band_of_its_spin_eV": 0.03, "hole_mass_mₑ": 2.8, "hole_masses_by_direction_mₑ": {"along a": 0.93, "along b": "over 50", "along c": "over 50"}, "hole_density_of_states_mass_mₑ": 6.3, "effective_density_of_valence_states_at_300_K_per_cm3": 3.9e+20, "valence_top_at": "zone-boundary point k = (0, 1, 0.5)", "distance_to_the_next_valence_band_of_its_spin_eV": 0.15}, "ground_state": {"method": "r²SCAN+U", "program": "dft", "energy_above_hull_meV_per_atom": 69, "magnetic_order": "antiferromagnetic"}, "notes_on_the_results": {"notes": ["Holes, whose edge lies at the zone-boundary point k = (0, 1, 0.5): 0.93 mₑ along a, 68 along b and over 2100 along c, with a harmonic mean of 2.75. Their density-of-states mass, with all bands and valleys, is 6.27 mₑ. At the edge's own wavevector, the next band of its spin lies 0.25 eV lower. Among the states within 0.1 eV of the edge, that vertical distance falls to about 0.15 eV."]}, "run_times": {"this_property": ["r²SCAN+U single point with band energies, 5 runs (14 atoms, 180 k-points, spin-polarised): from 18 s (bands at 252 k-points) to 2.6 min (bands at 320 k-points) on 16 vCPUs, summing to 4.5 min.", "BoltzTraP2, band interpolation and Boltzmann transport (14 atoms, 8 bands, 577 irreducible k-points): 9 s on 4 vCPUs (AMD EPYC).", "Together these used 72 vCPU-minutes."]}}